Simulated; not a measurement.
{"material": "amorphous SiO₂/largely crystalline HfO₂ with an oxide layer of 75% Gd and 25% Ra", "family": "dipole layers between amorphous silica and largely crystalline hafnia", "design": {"dopant": "Gd", "codopant": "Ra", "share": 25}, "added_cations_1e14_per_cm2": {"Gd": 5.44, "Ra": 1.81}, "method": "Learned potentials made this structure. NEP89 quenched the two films, and PET-MAD relaxed them, and then, with every mass set to 25 u, melted the middle of the stack at 5000 K, held it at 3200 K for 4.5 ps, cooled it to 1400 K in 9 ps and then to 100 K, and relaxed it. r²SCAN in VASP at 420 eV (PAW, Γ point, dipole correction) then relaxed it for up to 12 steps, towards 0.12 eV/Å. Atoms tagged 0 stayed where the potentials put them, and those tagged 2 moved as one body. A threshold shift is the vacuum step of a blank, which is the same stack with a layer of HfO₂, less this stack's. The learned potential is poor for open 4f shells, so it melted Y in place of Gd, and only the DFT relaxation tells the two apart. There Gd is trivalent, with its 4f electrons held in the core, so their levels are left out of the gap. Our DFT code has no PAW file of Eu, Gd or Yb with 4f in the core, so VASP calculated these cells. The undoped ones are our DFT code's.", "check_against_measurements": "This method missed its check: for six elements, differences between mean shifts were 0.32 V off, where 0.25 was allowed and predicting no change gives 0.44. That supports a large change's direction, and not its size. The other quantities are unchecked. Measured with Gd alone, in other stacks: about −0.35 V from a cap of unknown dose, though +0.11 V without the gate's silicon overlayer (Caraveo-Frescas et al., Applied Physics Letters, 2012). No measured shift was compared for Ra.", "limits": "There is no silicon channel, gate metal or fixed charge, and the layer was put at the interface by hand. The potentials have no explicit long-range electrostatics. PET-MAD's energies favour large dipoles more than r²SCAN's do, so it probably exaggerates differences between layers. The slab's free faces can set its gap. The melt's height is fixed by an assumed volume for each oxide, which the added thickness mostly repeats.", "note": "This is one small glass. Its step scatters from glass to glass by 0.6 to 1.2 V, depending on the layer, so only the mean of many is a prediction. A state's shares are of its weight inside VASP's PAW spheres, and another division would give other shares.", "zero_of_the_shifts": "The blank only adds HfO₂ to HfO₂, which should shift nothing, yet its vacuum step lies 0.26 ± 0.05 V from that of the stack with no layer, for an unknown cause. So the zero of these shifts is unsure by about that much, and those from the blank were mostly more negative than the measured ones.", "threshold_shift_of_all_cells_V": {"mean": -0.665, "standard_error": 0.073, "cells": 128, "mean_from_the_stack_with_no_layer": -0.4}, "r2SCAN": {"vacuum_step_hafnia_less_silica_eV": -0.124, "slab_gap_eV": 3.958, "highest_filled_state_shares": {"O": 0.95, "Si": 0.0, "Hf": 0.05, "Gd": 0.0, "Ra": 0.0}, "lowest_empty_state_shares": {"O": 0.29, "Si": 0.17, "Hf": 0.0, "Gd": 0.52, "Ra": 0.02}, "threshold_shift_V": -1.495, "largest_force_left_eV_per_angstrom": 0.233, "dopants": {"Gd": {"effective_coordination_number": 4.88, "oxygen_bond_angstrom": 2.251, "share_of_its_oxygens_on_Si": 0.61, "share_of_its_oxygens_on_Hf": 0.43}, "Ra": {"effective_coordination_number": 5.86, "oxygen_bond_angstrom": 2.843, "share_of_its_oxygens_on_Si": 0.58, "share_of_its_oxygens_on_Hf": 0.5}}, "Si_O_Si_bridges": 41, "oxygens_on_one_Si": 14, "O_O_bonds": 0}, "structure_from_the_learned_potentials": {"cell_angstrom": [10.5, 10.5, 30.0], "elements": "O O O O O O Si Si O Si Si O Si Si O O O Si O O O O O Si O Si O O O O O O Si O O Si Si Si O Si O O O O Si O O O Si O O Si Si Si O Si O O O Si O Si O O O Si O O O Si O O O Hf O Hf O O Hf O O O O O Hf Hf O O O O O O Hf O Hf O O O O Hf O O O O O O Hf Hf Hf Hf O O Hf O O O Hf Hf O O O Hf O O O Hf Hf Hf O Hf O O O Hf Hf O O Hf O O O O O Hf O O Gd Gd Gd O Ra O O O Gd Gd O O Ra O Gd O O", "tags": "0100101101011100000011111000011001011101100101010000111000100011111111112112211222121222121121121111222111121211222221222121222221211211121121111111111111111111111", "positions_angstrom": [[6.141, 8.973, 7.652], [7.431, 7.303, 12.93], [9.391, 1.949, 9.412], [10.166, 5.298, 6.606], [1.005, 7.717, 10.2], [6.963, 2.756, 8.765], [8.331, 3.228, 9.566], [0.884, 0.579, 14.391], [1.742, 6.793, 5.834], [4.923, 8.653, 10.597], [8.683, 5.002, 7.212], [8.819, 0.307, 11.529], [8.619, 3.497, 12.681], [4.744, 0.832, 12.029], [5.403, 3.307, 6.807], [3.148, 7.397, 8.011], [1.824, 9.548, 8.335], [3.17, 6.574, 6.606], [3.683, 3.306, 8.785], [4.172, 9.455, 9.401], [6.307, 0.794, 11.625], [7.874, 2.16, 13.261], [8.953, 7.204, 10.826], [3.526, 3.111, 10.39], [4.332, 7.111, 10.658], [0.199, 6.823, 6.356], [8.494, 9.266, 6.928], [4.538, 7.1, 5.878], [6.724, 8.22, 5.357], [2.003, 3.097, 11.007], [1.923, 4.005, 13.46], [7.877, 6.436, 6.991], [0.592, 8.653, 8.922], [4.323, 4.432, 10.998], [10.077, 9.801, 9.406], [9.015, 0.413, 9.902], [10.479, 7.222, 11.374], [4.988, 10.427, 17.365], [7.638, 0.006, 9.166], [7.379, 7.186, 11.363], [3.641, 9.434, 17.404], [3.407, 5.007, 6.858], [8.854, 4.558, 8.786], [0.499, 5.838, 12.058], [5.357, 8.448, 6.295], [7.065, 4.482, 16.926], [4.016, 9.436, 6.637], [4.363, 1.376, 13.437], [8.147, 7.855, 6.146], [7.968, 3.675, 6.527], [6.979, 1.038, 6.819], [7.304, 10.127, 7.64], [1.256, 2.85, 12.424], [5.117, 5.676, 10.288], [6.493, 9.844, 17.176], [4.506, 4.257, 7.773], [0.11, 7.644, 7.758], [5.345, 5.358, 8.687], [6.526, 8.456, 10.69], [3.329, 9.028, 8.086], [9.567, 7.525, 5.378], [6.842, 2.643, 7.155], [8.085, 3.596, 11.122], [8.611, 2.95, 18.88], [4.314, 9.606, 11.859], [7.594, 0.703, 12.596], [4.085, 1.652, 10.782], [9.904, 0.018, 14.662], [6.612, 5.857, 10.852], [1.371, 5.613, 13.439], [0.223, 8.364, 12.518], [1.313, 1.28, 12.936], [10.402, 3.643, 24.641], [3.435, 9.238, 19.616], [10.412, 7.84, 20.73], [10.4, 10.333, 23.116], [5.151, 9.215, 22.829], [6.88, 5.351, 20.868], [5.181, 6.661, 20.53], [5.15, 6.493, 22.629], [5.151, 3.963, 22.819], [6.898, 3.644, 24.639], [3.338, 2.692, 20.493], [8.65, 9.218, 22.823], [5.161, 1.683, 20.508], [6.9, 5.082, 23.11], [10.403, 6.449, 24.581], [10.398, 1.2, 24.593], [10.47, 2.668, 20.542], [1.65, 9.213, 22.824], [10.403, 5.322, 20.922], [3.399, 5.303, 20.881], [1.65, 7.741, 24.213], [3.496, 0.162, 21.057], [3.471, 4.164, 18.915], [8.651, 3.968, 22.827], [10.365, 0.143, 20.963], [1.747, 8.101, 19.053], [8.674, 5.503, 18.962], [6.936, 9.319, 19.399], [5.158, 1.242, 22.632], [8.65, 6.496, 22.627], [3.397, 8.889, 24.643], [6.896, 0.141, 20.926], [3.396, 7.794, 20.954], [10.191, 4.473, 17.049], [6.899, 4.186, 18.952], [1.65, 2.494, 24.218], [8.665, 6.754, 20.509], [5.15, 7.742, 24.216], [1.934, 9.827, 14.595], [1.681, 2.685, 18.331], [10.403, 5.08, 23.11], [3.401, 6.447, 24.585], [1.655, 6.49, 22.627], [10.399, 8.891, 24.64], [3.4, 10.328, 23.115], [10.45, 9.355, 19.37], [6.9, 6.45, 24.584], [6.901, 8.892, 24.642], [8.652, 1.248, 22.632], [1.656, 1.602, 20.568], [1.652, 3.961, 22.823], [8.664, 0.199, 18.912], [3.402, 3.641, 24.64], [3.401, 5.079, 23.11], [8.65, 7.746, 24.211], [5.152, 2.496, 24.214], [3.403, 1.199, 24.584], [8.633, 1.586, 20.432], [1.646, 1.241, 22.635], [6.977, 7.876, 20.809], [5.072, 0.249, 19.015], [6.901, 10.334, 23.117], [10.28, 4.177, 19.083], [1.782, 0.108, 19.246], [5.08, 5.479, 18.895], [8.651, 2.495, 24.218], [5.187, 2.946, 18.791], [0.32, 9.702, 17.326], [6.905, 1.201, 24.592], [4.352, 1.169, 16.592], [6.892, 2.676, 20.657], [1.664, 6.616, 20.541], [1.634, 5.345, 18.922], [5.173, 8.227, 19.167], [8.676, 5.503, 15.844], [8.783, 9.797, 16.642], [8.868, 8.623, 13.747], [7.402, 10.165, 13.781], [5.36, 3.117, 15.236], [0.562, 5.651, 14.838], [8.856, 7.804, 15.739], [8.362, 4.588, 13.818], [1.409, 3.824, 16.051], [2.382, 8.767, 12.821], [3.298, 4.435, 16.818], [2.522, 6.759, 13.522], [2.107, 7.296, 16.604], [10.201, 3.192, 12.451], [2.096, 0.702, 17.185], [1.21, 1.744, 15.48], [8.655, 8.27, 18.867]]}, "structure_after_r2SCAN": {"cell_angstrom": [10.5, 10.5, 30.0], "elements": "O O O O O O Si Si O Si Si O Si Si O O O Si O O O O O Si O Si O O O O O O Si O O Si Si Si O Si O O O O Si O O O Si O O Si Si Si O Si O O O Si O Si O O O Si O O O Si O O O Hf O Hf O O Hf O O O O O Hf Hf O O O O O O Hf O Hf O O O O Hf O O O O O O Hf Hf Hf Hf O O Hf O O O Hf Hf O O O Hf O O O Hf Hf Hf O Hf O O O Hf Hf O O Hf O O O O O Hf O O Gd Gd Gd O Ra O O O Gd Gd O O Ra O Gd O O", "tags": "0100101101011100000011111000011001011101100101010000111000100011111111112112211222121222121121121111222111121211222221222121222221211211121121111111111111111111111", "positions_angstrom": [[6.141, 8.973, 7.652], [7.206, 7.393, 12.957], [9.391, 1.949, 9.412], [10.166, 5.298, 6.606], [1.008, 7.682, 10.154], [6.963, 2.756, 8.765], [8.338, 3.226, 9.578], [1.105, 0.56, 14.356], [1.742, 6.793, 5.834], [5.023, 8.684, 10.557], [8.683, 5.002, 7.212], [8.905, 0.308, 11.53], [8.786, 3.526, 12.67], [4.885, 0.889, 12.038], [5.403, 3.307, 6.807], [3.148, 7.397, 8.011], [1.824, 9.548, 8.335], [3.17, 6.574, 6.606], [3.683, 3.306, 8.785], [4.172, 9.455, 9.401], [6.456, 0.906, 11.663], [8.064, 2.2, 13.312], [9.017, 7.22, 11.078], [3.603, 3.101, 10.387], [4.412, 7.144, 10.644], [0.199, 6.823, 6.356], [8.494, 9.266, 6.928], [4.538, 7.1, 5.878], [6.724, 8.22, 5.357], [2.08, 3.042, 10.947], [2.1, 3.963, 13.378], [7.877, 6.436, 6.991], [0.592, 8.653, 8.922], [4.367, 4.449, 10.98], [10.077, 9.801, 9.406], [9.025, 0.415, 9.907], [10.611, 7.198, 11.423], [5.496, 10.45, 17.273], [7.638, 0.006, 9.166], [7.376, 7.193, 11.405], [4.18, 9.42, 17.309], [3.407, 5.007, 6.858], [8.854, 4.558, 8.786], [0.68, 5.81, 12.04], [5.357, 8.448, 6.295], [7.535, 4.434, 16.91], [4.016, 9.436, 6.637], [4.465, 1.433, 13.432], [8.147, 7.855, 6.146], [7.968, 3.675, 6.527], [6.979, 1.038, 6.819], [7.304, 10.127, 7.64], [1.39, 2.811, 12.392], [5.165, 5.692, 10.29], [6.998, 9.86, 17.124], [4.506, 4.257, 7.773], [0.11, 7.644, 7.758], [5.345, 5.358, 8.687], [6.623, 8.443, 10.576], [3.329, 9.028, 8.086], [9.567, 7.525, 5.378], [6.842, 2.643, 7.155], [8.151, 3.593, 11.137], [9.134, 3.019, 18.842], [4.513, 9.664, 11.82], [7.734, 0.755, 12.638], [4.238, 1.674, 10.757], [10.134, -0.048, 14.558], [6.678, 5.852, 10.818], [1.606, 5.577, 13.394], [0.437, 8.336, 12.541], [1.47, 1.247, 12.886], [10.94, 3.736, 24.525], [3.955, 9.282, 19.505], [10.936, 7.901, 20.623], [10.939, 10.427, 22.999], [5.689, 9.308, 22.712], [7.426, 5.43, 20.792], [5.712, 6.735, 20.439], [5.688, 6.586, 22.513], [5.69, 4.057, 22.703], [7.437, 3.737, 24.522], [3.856, 2.756, 20.399], [9.189, 9.312, 22.706], [5.668, 1.739, 20.399], [7.439, 5.175, 22.993], [10.941, 6.543, 24.464], [10.937, 1.293, 24.476], [11.035, 2.716, 20.41], [2.188, 9.307, 22.708], [10.906, 5.406, 20.835], [3.936, 5.381, 20.783], [2.188, 7.834, 24.096], [4.012, 0.226, 20.938], [4.001, 4.222, 18.815], [9.19, 4.062, 22.71], [10.91, 0.213, 20.861], [2.28, 8.143, 18.98], [9.174, 5.579, 18.854], [7.458, 9.381, 19.334], [5.697, 1.336, 22.515], [9.189, 6.589, 22.51], [3.936, 8.983, 24.527], [7.421, 0.217, 20.83], [3.928, 7.858, 20.853], [10.705, 4.492, 17.041], [7.398, 4.219, 18.921], [2.189, 2.588, 24.101], [9.185, 6.831, 20.408], [5.688, 7.836, 24.099], [2.204, 9.844, 14.59], [2.304, 2.696, 18.165], [10.941, 5.173, 22.993], [3.94, 6.54, 24.468], [2.193, 6.584, 22.51], [10.937, 8.984, 24.523], [3.939, 10.421, 22.998], [10.986, 9.404, 19.287], [7.438, 6.543, 24.467], [7.439, 8.985, 24.525], [9.19, 1.341, 22.515], [2.208, 1.64, 20.444], [2.191, 4.055, 22.706], [9.193, 0.252, 18.848], [3.94, 3.734, 24.524], [3.94, 5.173, 22.994], [9.188, 7.839, 24.095], [5.69, 2.589, 24.097], [3.942, 1.292, 24.468], [9.168, 1.644, 20.342], [2.185, 1.334, 22.518], [7.515, 7.952, 20.726], [5.573, 0.298, 18.917], [7.439, 10.427, 23.0], [10.769, 4.262, 19.044], [2.3, 0.143, 19.122], [5.631, 5.522, 18.843], [9.189, 2.589, 24.102], [5.699, 2.998, 18.713], [0.814, 9.644, 17.246], [7.443, 1.294, 24.476], [4.87, 1.177, 16.473], [7.405, 2.724, 20.561], [2.201, 6.677, 20.439], [2.145, 5.365, 18.872], [5.713, 8.29, 19.111], [9.12, 5.5, 15.876], [9.241, 9.765, 16.593], [8.927, 8.562, 13.651], [7.544, 10.195, 13.794], [5.827, 3.261, 15.207], [0.875, 5.646, 14.822], [9.143, 7.778, 15.638], [8.592, 4.678, 13.756], [1.908, 3.796, 16.042], [2.615, 8.746, 12.815], [3.807, 4.571, 16.766], [2.788, 6.695, 13.423], [2.533, 7.312, 16.519], [10.337, 3.159, 12.373], [2.606, 0.657, 17.006], [1.412, 1.72, 15.446], [9.173, 8.328, 18.782]]}, "run_times": ["melt and quench of 2 cells with the learned potential PET-MAD, 64 runs (163 atoms): 2,218 to 5,334 s each on 4 vCPUs (AMD EPYC, Intel Xeon).", "r²SCAN relaxation in VASP, 128 runs (163 atoms): 1,166 to 4,806 s each on 16 vCPUs (AMD EPYC, Intel Xeon).", "HSE06 single point in VASP, 4 runs (163 atoms): 1,309 to 2,585 s each on 16 vCPUs (AMD EPYC, Intel Xeon)."]}